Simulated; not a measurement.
{"formula": "CsHf2(PO4)3", "space_group": "R-3c", "property": "lattice thermal conductivity", "of": {"temperature_K": 300}, "method": {"name": "the phonons' Boltzmann equation with three-phonon, four-phonon and isotope scattering, and wave-like tunnelling between branches, on forces from r²SCAN", "program": "The DFT code, phono3py 4.13 and FourPhonon 1.3, with our own scripts for the force constants", "known_error": "In our test of r²SCAN near 300 K on 44 crystals that are bonded in three dimensions, it lay typically 13% above single crystals' measured values and 50% above polycrystals', and one in ten was off by a factor of 2."}, "notes": ["The crystal is taken as perfectly ordered, and any mixing of its elements on one kind of site, as in a solid solution, would usually lower the conductivity, and greatly if their masses differ widely.", "The conductivity is a mean over directions, for the perfect lattice as it is at 0 K, whether or not that survives to this temperature.", "The force constants were fitted to the forces in 40 randomly displaced supercells, with Born charges found by perturbation theory with r²SCAN.", "The strongest bonds set the cubic forces' share, which says little of a loosely held atom.", "The carriers' medians are weighted by the heat that each mode carries, and that of the free path needn't be the product of the other two. These medians follow whichever modes still carry the heat, so more scattering can raise them.", "Branches are counted from the lowest at each wavevector.", "The phonons' mesh has 225 wavevectors, and a listed mode's share of the heat is that of all its equivalent wavevectors together. The modes nearest Γ also stand for the longer waves that the mesh misses, so their shares, and those of the lowest frequencies, depend on the mesh. The four-phonon rates are sampled at random, so the lifetime and share of a mode that is scattered mostly that way can be far off.", "Tunnelling between branches is in the conductivity, and is left out of the shares of the heat and of the medians.", "Wavevectors q are in the reciprocal axes of the conventional cell.", "The values leave out spin–orbit coupling.", "The remaining notes are on the crystal's structure and ground state.", "The gap in r²SCAN is typically 20 to 30% too narrow, by our tests."], "caution": "Some of these results are doubtful; see the notes after them.", "structure": {"cell": {"a": 8.573, "c": 24.964}, "sites": [["Cs", "6b", 0, 0, 0], ["Hf", "12c", 0, 0, 0.1532], ["P", "18e", 0.2823, 0, 0.25], ["O", "36f", 0.0261, 0.2044, 0.8963], ["O", "36f", 0.0682, 0.2177, 0.203]], "relaxed_in": "r²SCAN", "starting_structure": "a calculated one from the Materials Cloud three-dimensional crystals database, as copied in the data set Massive Atomic Diversity"}, "values": {"conductivity_W_per_m_K": 2.1, "conductivity_by_axis_W_per_m_K": null, "isotopically_pure_conductivity_W_per_m_K": 2.1, "conductivity_in_100_nm_grains_W_per_m_K": 1.6, "frequency_below_which_heat_is_carried_in_100_nm_grains_cm-1": {"50%": 69, "90%": 189}, "percent_of_heat_by_the_lowest_three_branches_in_100_nm_grains": 33, "lattice_thermal_diffusivity_mm2_per_s": 1.1, "isochoric_heat_capacity_MJ_per_m3_K": 1.89, "heat_carriers": {"median_free_path_nm": 16, "median_speed_km_per_s": 2.6, "median_lifetime_ps": 6.2, "percent_of_heat_capacity_that_carries_half_the_heat": 0.66}, "frequency_below_which_heat_is_carried_cm-1": {"50%": 59, "90%": 170}, "percent_of_heat_by_frequency_cm-1": {"0 to 25": 6, "25 to 50": 42, "50 to 75": 19, "75 to 100": 11, "100 to 125": 7, "125 to 150": 3, "150 to 175": 4, "175 to 200": 3, "200 to 225": 2, "over 225": 5}, "percent_of_heat_by_branch": {"1": 23, "2": 19, "3": 5, "4": 0, "5": 6, "6": 7, "7 to 108": 40}, "modes_that_carry_the_most_heat": [{"branch": 1, "at": "q = (1/5, 0, 0)", "equivalent_wavevectors": 6, "frequency_cm-1": 26, "speed_km_per_s": 2.7, "lifetime_ps": 45, "percent_of_heat": 8.5}, {"branch": 2, "at": "q = (1/5, 0, 0)", "equivalent_wavevectors": 6, "frequency_cm-1": 37, "speed_km_per_s": 4.0, "lifetime_ps": 14, "percent_of_heat": 6.0}, {"branch": 2, "at": "q = (0, 1/5, 1/3)", "equivalent_wavevectors": 6, "frequency_cm-1": 30, "speed_km_per_s": 3.3, "lifetime_ps": 20, "percent_of_heat": 4.7}, {"branch": 1, "at": "q = (0, 1/5, 1/3)", "equivalent_wavevectors": 6, "frequency_cm-1": 28, "speed_km_per_s": 2.6, "lifetime_ps": 31, "percent_of_heat": 4.7}, {"branch": 2, "at": "q = (1/5, 0, 1/3)", "equivalent_wavevectors": 6, "frequency_cm-1": 33, "speed_km_per_s": 3.7, "lifetime_ps": 12, "percent_of_heat": 3.6}, {"branch": 3, "at": "q = (0, 0, 1/3)", "equivalent_wavevectors": 2, "frequency_cm-1": 31, "speed_km_per_s": 6.9, "lifetime_ps": 20, "percent_of_heat": 3.4}, {"branch": 2, "at": "q = (0, 0, 1/3)", "equivalent_wavevectors": 2, "frequency_cm-1": 19, "speed_km_per_s": 4.1, "lifetime_ps": 45, "percent_of_heat": 2.8}, {"branch": 1, "at": "q = (0, 0, 1/3)", "equivalent_wavevectors": 2, "frequency_cm-1": 19, "speed_km_per_s": 4.1, "lifetime_ps": 45, "percent_of_heat": 2.8}], "heat_capacity_weighted_anharmonic_linewidth_percent_of_frequency": 2.3, "cubic_forces_at_classical_thermal_displacements_percent_of_harmonic": 13, "four_phonon_percent_of_heat_carrying_phonons_scattering": 20, "tunnelling_percent_of_conductivity": 18}, "ground_state": {"method": "r²SCAN", "program": "dft", "energy_above_hull_meV_per_atom": 0, "magnetic_order": "none"}, "notes_on_the_results": {"notes": ["The values by direction aren't settled, since the mesh of phonons is too coarse for them.", "The conductivity would be 24% higher without four-phonon scattering, and unchanged in the relaxation-time approximation.", "Our own correction for the longest sound waves, which phono3py's mesh samples poorly, gives 11% of the conductivity.", "The grains' walls are taken to scatter every phonon. The conductivity in grains includes 0.38 W/(m K) of tunnelling, which was calculated again with the walls' scattering added to the modes' widths.", "Tunnelling isn't calculated again for the mean values without four-phonon scattering and with one isotope of each element, but is held at 0.38 W/(m K).", "By the fitted force constants, the lowest optical mode at Γ is 48 cm⁻¹, moving the atoms mostly perpendicular to c, with 96% of its kinetic energy on Cs; and the lowest mode of the waves that double the cell, at q = (0, 1/2, 1), is 39 cm⁻¹, moving the atoms mostly perpendicular to c, with 73% of its kinetic energy on Cs, 12% on O and 11% on Hf. Under 40 cm⁻¹ the fit can be off by tens of cm⁻¹, and can hide a weak instability. A mode can be low because its atoms are heavy, so these shares needn't show which atom is held most loosely.", "A separate calculation of its harmonic spectrum, by frozen waves, found no imaginary mode at its own wavevectors."]}, "run_times": {"this_property": ["Drawing of randomly displaced supercells: 3 s on 4 vCPUs (Intel Xeon).", "r²SCAN single point, 44 runs: from 9 s (108 atoms, 2 k-points) to 50 s (180 atoms, 4 k-points) on 16 vCPUs, summing to 18 min.", "r²SCAN DFPT permittivity and Born charges with their ground state (36 atoms, 25 k-points, further k-points of its own for the field's response): 21 s on 16 vCPUs (AMD EPYC).", "phono3py and FourPhonon, phonon Boltzmann transport with three-phonon scattering and randomly sampled four-phonon processes, after a fit of force constants to given forces (36 atoms, 225 three-phonon q-points): 16 min on 16 vCPUs (AMD EPYC).", "Together these used 9.0 vCPU-hours."]}}